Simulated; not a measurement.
{"film": "amorphous In–Zn oxide (In:Zn = 1:3)", "defect": "one H in an oxygen vacancy", "method": "Plane-wave PAW DFT in VASP 6.6.1, with the potentials In_d, Ga_d_GW, Zn, O and H, at 450 eV, in a periodic amorphous cell of about 72 metal atoms, made self-consistent at the one k-point (¼, ¼, ¼). Each run begins with a rough one in PBEsol, which in a charged cell gives a BRMIX warning, as it starts from neutral atoms. Every run is a single point at a structure that r²SCAN relaxed in our DFT code, in a cell that a learned potential had quenched. A defect's structure is a minimum from a search about one site. It needn't be the lowest there, nor its charge the stable one. The cell has one defect for about 100 O, and a uniform background cancels any charge. Its O are matched to the perfect film's by the least movement, which also names any vacant site, and a distance from the defect is from the nearest of that site and its H. r²SCAN and LAK are meta-GGAs, and HSE06 is a screened hybrid. A quadrupole coupling, as NMR sees it, is C_Q = eQV_zz/h, where V_zz is the largest principal value in size of the electric field gradient at the nucleus, with the atoms at rest and no spin. η is that tensor's asymmetry, from 0 to 1, and near 1 the sign of C_Q means little. Q is 2.85783 for ²H, −25.58 for ¹⁷O, 772 for ¹¹⁵In, 107 for ⁷¹Ga and 122 for ⁶⁷Zn, in mb (Pyykkö, Mol. Phys. 116, 1328, 2018), the last good to 8%. The cores are frozen, so their polarisation is left out. The atoms described are any H, any hydroxyl's O, the nearest metal to any H on metal and, where electrons are trapped, the nearby metal or pair of metals whose spheres gain most s electrons in r²SCAN. Beside an H, those must also match the metals that hold the electrons in our DFT code. If that leaves no O or no metal, the most changed one is added, which is that within 4 Å whose 1s level the defect moves most, up or down. In, Ga and Zn count as bonded to O within 2.65, 2.35 and 2.5 Å, and to H within 2.45, 2.2 and 2.25, and H to O within 1.3.", "film's_making": "The film is modelled by 7 cubic, periodic and stoichiometric cells of 153 atoms, with no surface and no hydrogen of their own. A learned potential cooled each from a melt, at 30 K/ps from 1,900 to 700 K, at no pressure. Most compositions were cooled more slowly, but those like this one then tend to crystallise. 3 more of this film's cells were dropped for beginning to crystallise. r²SCAN relaxed the cells to zero pressure, though a cube keeps a shear stress of about 1 GPa, and aged them: it put a vacancy (neutral, and +2) or a proton at each O, or a hydride beside each metal atom, relaxed, undid that and relaxed again, and kept any form that was over 0.04 eV lower with no O–O or metal–metal bond. A wider search can still find lower ones. A sputtered or ALD film isn't made so, and its structure may differ.", "known_errors": "Against PySCF's r²SCAN with all electrons in 11 small molecules, the gradients at In, Ga and Zn were on average 10 to 12% too small with the usual potentials, and 2 to 4% with semicore ones, which free the next s and p shells. With either they were about 4% too small at O, and 3% too large at H. In four cells of amorphous InGaZnO₄, semicore potentials raised In's by 10%, Ga's by 9% and Zn's by 4%. No value here is corrected for that. In five defects' cells with the usual potentials, a cutoff of 600 eV or four k-points moved an element's in r²SCAN by under 1% on average. No larger cell was tried, and no second code has repeated a film.", "lab_check": "Against seven measured couplings of Zn, Ga and O in crystalline oxides and hydroxides, r²SCAN's median miss was 20%, which misses our bar of 15%, LAK's 20% and HSE06's 18%. r²SCAN's were 20 to 26% too small at three Ga, 43% at the one Zn, and up to 17% too large at three O. With semicore potentials, which we tried afterwards, its median miss was 18%. We found none at In or H, or in a film.", "series": "Quadrupole couplings: single H atoms in oxygen vacancies in amorphous In–Zn oxide (In:Zn = 1:3)", "cell": {"name": "cell 5, site 138", "atoms_with_no_defect": "In18 Zn54 O81", "side_Å": 12.4, "film's_density_g/cm³": 6.03}, "charge": "+1", "hydrogen_is": "H on metal", "metals_about_the_vacant_site_in_the_perfect_film": "In3Zn", "atoms_within_4_Å_of_the_defect_or_described_below,_by_their_numbers_in_this_cell,_xyz_in_Å": "the vacant site: 0.09 0.03 0.30; H 152: 0.00 0.00 0.00; In 1: -1.67 0.09 -0.67; O 147: 1.05 0.21 2.12; In 10: 1.26 0.58 -1.56; O 73: -0.56 1.66 -1.91; O 101: 0.44 -2.39 -0.94; Zn 55: 1.29 -1.74 1.79; In 12: -0.07 2.01 2.12; O 142: 2.68 1.63 -0.45; O 91: -1.98 1.08 2.42; O 123: -2.05 -1.37 -2.11; O 139: -3.23 -0.93 0.46; O 74: 2.84 -0.83 -1.71; O 104: -1.05 3.28 0.82; In 6: 2.98 1.20 2.00; O 109: -3.09 1.68 -0.77; O 106: 0.70 -0.17 -3.55; In 16: -0.16 -2.13 -2.96; O 85: 2.74 -2.60 0.97; O 77: 1.88 3.02 1.92; O 116: -1.25 -3.31 1.68; Zn 69: -0.40 -3.86 -0.08; Zn 64: 1.05 -0.23 4.11; O 148: 0.65 -2.10 3.61; In 8: 2.48 -2.85 -1.28", "nuclei": [{"nucleus": "²H of atom 152", "is": "an H on metal", "neighbours_(and_how_many_O_each_metal_has)": "In at 1.81 Å (4 O), In at 2.09 Å (4 O); nearest O at 2.38 and 2.59 Å", "C_Q_MHz": {"r²SCAN": 0.043, "LAK": 0.044, "HSE06": 0.044}, "η": {"r²SCAN": 0.57, "LAK": 0.58, "HSE06": 0.57}}, {"nucleus": "¹⁷O of atom 147", "is": "the most changed O within 4 Å", "neighbours_(and_how_many_O_each_metal_has)": "Zn at 2.00 Å (3 O), Zn at 2.04 Å (4 O), In at 2.12 Å (5 O), In at 2.17 Å (6 O)", "from_the_defect_Å": 2.07, "in_the_perfect_film": "Zn at 1.92 Å (4 O), Zn at 1.98 Å (4 O), In at 2.05 Å (6 O), In at 2.10 Å (5 O)", "moved_from_there_Å": 0.42, "in_the_perfect_film_in_r²SCAN": {"C_Q_MHz": 1.97, "η": 0.52}, "C_Q_MHz": {"r²SCAN": -3.2, "LAK": -3.07, "HSE06": -3.29}, "η": {"r²SCAN": 0.72, "LAK": 0.75, "HSE06": 0.71}}, {"nucleus": "¹¹⁵In of atom 1", "is": "the nearest metal to an H on metal", "neighbours": "O at 2.08, 2.13, 2.18 and 2.29 Å; H at 1.81 Å; nearest metal In at 3.09 Å", "from_the_defect_Å": 1.81, "in_the_perfect_film": "O at 2.08, 2.08, 2.14, 2.17 and 2.24 Å; nearest metal In at 3.06 Å", "moved_from_there_Å": 0.07, "in_the_perfect_film_in_r²SCAN": {"C_Q_MHz": -135, "η": 0.95}, "C_Q_MHz": {"r²SCAN": -195, "LAK": -195, "HSE06": -204}, "η": {"r²SCAN": 0.88, "LAK": 0.87, "HSE06": 0.9}}], "other_atoms_within_4_Å": {"columns": "the atom (and its neighbours), its distance from the defect in Å, C_Q in MHz in the perfect film in r²SCAN, the same here in r²SCAN, LAK and HSE06, and η here in r²SCAN", "rows": ["In 10 (4 O and 1 H, was 5 O) 2.09 -154 374 367 396 0.44", "O 73 (In2Zn2) 2.59 -2.71 -3.36 -3.10 -3.52 0.18", "O 101 (In2Zn) 2.60 -3.05 -3.03 -2.91 -3.12 0.79", "Zn 55 (3 O, was 4 O) 2.61 -24.6 37.7 38.5 38.5 0.77", "In 12 (5 O, was 6 O) 2.69 -348 209 207 221 0.72", "O 142 (In3Zn, was In2Zn2) 3.13 -2.71 -2.95 -2.74 -3.10 0.95", "O 91 (In2Zn2) 3.14 2.43 2.74 2.55 2.79 0.35", "O 123 (In2Zn2) 3.24 -2.11 -2.12 -2.02 -2.21 0.60", "O 139 (In2Zn2) 3.39 2.49 2.61 2.52 2.76 0.69", "O 74 (In3) 3.42 4.33 4.66 4.30 4.95 0.30", "O 104 (In2Zn) 3.48 4.67 4.63 4.25 4.88 0.21", "In 6 (6 O, was 5 O) 3.56 177 -218 -217 -230 0.86", "O 109 (In3Zn) 3.60 -2.05 -1.86 -1.77 -1.93 0.34", "O 106 (In2Zn2) 3.63 2.38 2.54 2.44 2.68 0.93", "In 16 (5 O) 3.64 294 311 308 327 0.75", "O 85 (InZn3) 3.80 2.81 3.62 3.47 3.73 0.88", "O 77 (In2Zn2) 3.84 -1.56 1.75 1.66 1.89 0.67", "O 116 (InZn3) 3.86 2.48 2.40 2.24 2.48 0.79", "Zn 69 (4 O) 3.88 -22.3 22.9 23.3 23.3 0.91", "Zn 64 (4 O) 3.95 29.0 26.3 26.8 26.8 0.47", "O 148 (Zn4) 3.98 -2.72 2.29 2.12 2.39 0.85", "In 8 (6 O) 3.99 -218 -193 -194 -203 0.61"]}, "run_times": ["r²SCAN ground state, with core levels and field gradients, in VASP, 2 runs (153 atoms): 507 to 571 s each on 16 vCPUs (AMD EPYC, Intel Xeon).", "LAK ground state, with core levels and field gradients, in VASP (153 atoms): 769 s on 16 vCPUs (AMD EPYC).", "HSE06 ground state, with core levels and field gradients, in VASP (153 atoms): 2,661 s on 16 vCPUs (AMD EPYC)."]}